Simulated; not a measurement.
{"formula": "Zn2(BO3)(OH)", "space_group": "P2_1", "property": "Raman spectrum", "method": {"name": "harmonic modes at Γ, from force constants, Born charges and Raman tensors by perturbation theory in r²SCAN, with Placzek's formula for a powder's areas at 532 nm and 300 K, off resonance", "program": "The DFT code, with our own scripts for the modes, their symmetries and their areas", "known_error": "In our tests on 40 insulators, half of 110 measured Raman lines were met within 1.4%, and nine in ten within 7%; the line of largest area was the one that is measured strongest in 8 of 10 crystals (whose spectra we took from memory), and no efficiency was set against a measured one."}, "notes": ["Strongest means of largest area. Widths aren't calculated, and a narrow line may stand taller.", "Only a few kinds of bond are examined in naming a mode's motion, so it may also stretch others.", "Stability away from Γ wasn't calculated.", "The remaining notes are on the crystal's structure and ground state.", "The gap in r²SCAN is typically 20 to 30% too narrow, by our tests."], "caution": "Some of these results are doubtful; see the notes after them.", "values": {"lines_allowed_by_symmetry": 45, "strongest_line_cm-1": 3482, "strongest_line_percent_of_area": 27, "strongest_line_efficiency_1e-9_per_cm_per_sr": 43, "total_efficiency_1e-9_per_cm_per_sr": 160, "lines": [{"frequency_cm-1": 83, "symmetry": "A", "area_percent_of_strongest": 6, "kinetic_energy_and_motion": "Zn 79%, O 20%"}, {"frequency_cm-1": 100, "symmetry": "B", "area_percent_of_strongest": "<1", "kinetic_energy_and_motion": "Zn 66%, O 34%"}, {"frequency_cm-1": 107, "symmetry": "A", "area_percent_of_strongest": 3, "kinetic_energy_and_motion": "Zn 55%, O 43%"}, {"frequency_cm-1": 124, "symmetry": "B", "area_percent_of_strongest": 1, "kinetic_energy_and_motion": "Zn 58%, O 36%"}, {"frequency_cm-1": 128, "symmetry": "A", "area_percent_of_strongest": 3, "kinetic_energy_and_motion": "O 59%, Zn 38%"}, {"frequency_cm-1": 148, "symmetry": "A", "area_percent_of_strongest": 3, "kinetic_energy_and_motion": "O 52%, Zn 42%"}, {"frequency_cm-1": 153, "symmetry": "B", "area_percent_of_strongest": 2, "kinetic_energy_and_motion": "Zn 51%, O 42%"}, {"frequency_cm-1": 160, "symmetry": "A", "area_percent_of_strongest": 2, "kinetic_energy_and_motion": "Zn 52%, O 44%"}, {"frequency_cm-1": 173, "symmetry": "A", "area_percent_of_strongest": 3, "kinetic_energy_and_motion": "Zn 75%, O 21%"}, {"frequency_cm-1": 176, "symmetry": "B", "area_percent_of_strongest": 5, "kinetic_energy_and_motion": "Zn 54%, O 44%"}, {"frequency_cm-1": 180, "symmetry": "A", "area_percent_of_strongest": 48, "kinetic_energy_and_motion": "Zn 55%, O 41%"}, {"frequency_cm-1": 208, "symmetry": "A", "area_percent_of_strongest": 80, "kinetic_energy_and_motion": "O 72%, Zn 21%"}, {"frequency_cm-1": 219, "symmetry": "B", "area_percent_of_strongest": 12, "kinetic_energy_and_motion": "O 52%, Zn 46%"}, {"frequency_cm-1": 229, "symmetry": "B", "area_percent_of_strongest": 10, "kinetic_energy_and_motion": "O 65%, Zn 31%; shifts OH groups"}, {"frequency_cm-1": 253, "symmetry": "B", "area_percent_of_strongest": 1, "kinetic_energy_and_motion": "Zn 53%, O 42%"}, {"frequency_cm-1": 261, "symmetry": "A", "area_percent_of_strongest": 1, "kinetic_energy_and_motion": "O 60%, Zn 38%"}, {"frequency_cm-1": 265, "symmetry": "B", "area_percent_of_strongest": 1, "kinetic_energy_and_motion": "O 70%, Zn 26%"}, {"frequency_cm-1": 376, "symmetry": "B", "area_percent_of_strongest": 2, "kinetic_energy_and_motion": "O 68%, Zn 23%; stretches Zn–O"}, {"frequency_cm-1": 385, "symmetry": "A", "area_percent_of_strongest": 12, "kinetic_energy_and_motion": "O 67%, Zn 25%; stretches Zn–O"}, {"frequency_cm-1": 390, "symmetry": "B", "area_percent_of_strongest": 8, "kinetic_energy_and_motion": "O 69%, Zn 26%; shifts OH groups"}, {"frequency_cm-1": 394, "symmetry": "A", "area_percent_of_strongest": 7, "kinetic_energy_and_motion": "O 71%, Zn 16%; stretches Zn–O"}, {"frequency_cm-1": 402, "symmetry": "A", "area_percent_of_strongest": 4, "kinetic_energy_and_motion": "O 73%, Zn 16%; stretches Zn–O"}, {"frequency_cm-1": 416, "symmetry": "B", "area_percent_of_strongest": "<1", "kinetic_energy_and_motion": "O 71%, Zn 17%; stretches Zn–O"}, {"frequency_cm-1": 455, "symmetry": "A", "area_percent_of_strongest": "<1", "kinetic_energy_and_motion": "O 80%; turns BO₃ groups"}, {"frequency_cm-1": 475, "symmetry": "B", "area_percent_of_strongest": "<1", "kinetic_energy_and_motion": "O 81%; turns BO₃ groups"}, {"frequency_cm-1": 523, "symmetry": "B", "area_percent_of_strongest": "<1", "kinetic_energy_and_motion": "O 86%; shifts OH groups"}, {"frequency_cm-1": 524, "symmetry": "A", "area_percent_of_strongest": 2, "kinetic_energy_and_motion": "O 88%; shifts OH groups"}, {"frequency_cm-1": 665, "symmetry": "A", "area_percent_of_strongest": "<1", "kinetic_energy_and_motion": "O 90%; bends BO₃ groups"}, {"frequency_cm-1": 671, "symmetry": "B", "area_percent_of_strongest": "<1", "kinetic_energy_and_motion": "O 89%; bends BO₃ groups"}, {"frequency_cm-1": 687, "symmetry": "A", "area_percent_of_strongest": 2, "kinetic_energy_and_motion": "O 93%; bends BO₃ groups"}, {"frequency_cm-1": 701, "symmetry": "B", "area_percent_of_strongest": 2, "kinetic_energy_and_motion": "O 92%; bends BO₃ groups"}, {"frequency_cm-1": 702, "symmetry": "A", "area_percent_of_strongest": 4, "kinetic_energy_and_motion": "H 87%; turns OH groups"}, {"frequency_cm-1": 704, "symmetry": "B", "area_percent_of_strongest": "<1", "kinetic_energy_and_motion": "B 72%, O 27%; bends BO₃ groups"}, {"frequency_cm-1": 714, "symmetry": "A", "area_percent_of_strongest": 1, "kinetic_energy_and_motion": "B 69%, O 26%; bends BO₃ groups"}, {"frequency_cm-1": 901, "symmetry": "B", "area_percent_of_strongest": 4, "kinetic_energy_and_motion": "H 94%; turns OH groups"}, {"frequency_cm-1": 966, "symmetry": "A", "area_percent_of_strongest": 12, "kinetic_energy_and_motion": "O 99%; stretches B–O symmetrically"}, {"frequency_cm-1": 968, "symmetry": "B", "area_percent_of_strongest": "<1", "kinetic_energy_and_motion": "O 98%; stretches B–O symmetrically"}, {"frequency_cm-1": 1046, "symmetry": "A", "area_percent_of_strongest": "<1", "kinetic_energy_and_motion": "H 96%; turns OH groups"}, {"frequency_cm-1": 1048, "symmetry": "B", "area_percent_of_strongest": 1, "kinetic_energy_and_motion": "H 92%; turns OH groups"}, {"frequency_cm-1": 1254, "symmetry": "A", "area_percent_of_strongest": "<1", "kinetic_energy_and_motion": "B 74%, O 26%; stretches B–O antisymmetrically"}, {"frequency_cm-1": 1269, "symmetry": "B", "area_percent_of_strongest": "<1", "kinetic_energy_and_motion": "B 74%, O 26%; stretches B–O antisymmetrically"}, {"frequency_cm-1": 1282, "symmetry": "B", "area_percent_of_strongest": "<1", "kinetic_energy_and_motion": "B 74%, O 26%; stretches B–O antisymmetrically"}, {"frequency_cm-1": 1328, "symmetry": "A", "area_percent_of_strongest": "<1", "kinetic_energy_and_motion": "B 72%, O 28%; stretches B–O antisymmetrically"}, {"frequency_cm-1": 3482, "symmetry": "A", "area_percent_of_strongest": 100, "kinetic_energy_and_motion": "H 94%; stretches O–H"}, {"frequency_cm-1": 3545, "symmetry": "B", "area_percent_of_strongest": 23, "kinetic_energy_and_motion": "H 94%; stretches O–H"}], "optical_modes_by_where_symmetry_allows_them": {"Raman and infrared": "23A + 22B"}, "mean_electronic_permittivity": 2.72}, "structure": {"cell": {"a": 5.668, "b": 4.922, "c": 6.808, "beta": 98.31}, "sites": [["Zn", "2a", 0.0572, 0, 0.1454], ["Zn", "2a", 0.4273, 0.5171, 0.6277], ["H", "2a", 0.0208, 0.6783, 0.5345], ["B", "2a", 0.3268, 0.5021, 0.2078], ["O", "2a", 0.0822, 0.5174, 0.6089], ["O", "2a", 0.1553, 0.6375, 0.0816], ["O", "2a", 0.3456, 0.2243, 0.1922], ["O", "2a", 0.4719, 0.6376, 0.3549]], "relaxed_in": "r²SCAN", "starting_structure": "a calculated one from the Open Quantum Materials Database"}, "ground_state": {"method": "r²SCAN", "program": "dft", "energy_above_hull_meV_per_atom": 9, "magnetic_order": "none"}, "notes_on_the_results": {"notes": ["The line at 208 cm⁻¹ is 80% as strong as the strongest, so a small error could make them change places.", "In the vibration at 3482 cm⁻¹, with the largest move of an atom taken as 0.1 Å, the first-order changes of length include +0.11 Å for O–H (0.98 Å long).", "For the three strongest lines, the sites with at least 15% of the kinetic energy are: H (94%) in the A line at 3482 cm⁻¹; O3 (40%), O4 (23%) and Zn2 (17%) in the A line at 208 cm⁻¹; Zn2 (32%), O1 (24%) and Zn1 (23%) in the A line at 180 cm⁻¹. An element's sites are numbered in the structure's order.", "Polar modes are given at their transverse frequencies, with only the Raman area that is scattered within about 15 cm⁻¹ of those. Their longitudinal and oblique waves scatter at other frequencies, up to 3554 cm⁻¹, and are left out of the lines, the total and the shares."]}, "run_times": {"this_property": ["r²SCAN DFPT Γ-point phonons, permittivity and Born charges with their ground state (16 atoms, 48 k-points, further k-points of its own for the field's response): 36 s on 16 vCPUs (AMD EPYC).", "r²SCAN DFPT Raman tensors and χ⁽²⁾ with their ground state (16 atoms, 36 k-points, 80-point k-mesh for the density and further k-points of its own for the field's response): 7 s on one H100 GPU.", "Together these used 9.6 vCPU-minutes and 7 s of an H100."]}}